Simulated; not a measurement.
{"series": "Wet etching by HF, with 3 further water molecules: A bond at a corner of a ten-atom cage cut from silicon and capped with H, as on a (111) face", "what_changes": "the centre's groups", "about": "These values are gathered from the members' own records, and the series may have further members that aren't given here. A pair of members is compared in the methods that have both. The methods disagree on it if two put it in opposite orders, each by more than any stated margin, and it's otherwise too close to tell if one is within that margin. Signs are counted likewise. A percentage is null where the mean size is within the margin. Agreement between methods doesn't show that they're right.", "quantities": [{"quantity": "the free-energy barrier at 25 °C, in kJ/mol, as the largest rise from the separate reactants, their complex or an intermediate", "methods_and_checks": ["Each cluster is a free molecule, whose name gives the bond that breaks after a dash, or as atoms 1 and 2 of its SMILES, and one step's rate isn't a film's etch rate. The functionals' values are def2-TZVPD single points by PySCF 2.15.1, in SMD water unless another continuum is named, on B3LYP-D4's structures, which a learned potential proposed, and with B3LYP-D4's vibrations. Any CCSD(T) is Psi4 1.11's DLPNO, with MP2's correction to the basis limit and ωB97M-V's solvation. The separate reactants are the cluster alone, and the etchant with its waters, each at 1 mol/L but for water, which is pure. Every method's barrier is along the path whose top is the lowest found by ωB97M-V, though it may start from a minimum beside that path, and every method's highest free energy is on that same path, which needn't be the lowest by the other methods. These calculations missed their check against measurements. ωB97M-V's barriers are 13 kJ/mol (17%) off on average for molecules in water, and order 49 of 53 clearly different pairs rightly, but its differences are about as far off as the measured ones are large. Against films' etch rates it's 27 kJ/mol (30%) off for Si, Ge and their compounds, and 44 (54%) too low for metals' oxides. It orders only 24 of 35 clear pairs of films rightly, and wrongly makes nitride faster than silica in dilute HF, and Ge slower than Si in H₂O₂."], "members": [{"member": "SiH–Si at a corner of a ten-atom cage cut from silicon and capped with H, as on a (111) face", "note": "Associative. Its record lists a doubt.", "ωB97M-V": 124.5, "PBE0-D3(BJ)": 133.2, "r²SCAN-D4": 129.3, "LC-ωPBE-D3(BJ)": 144.5, "ωB97M-V in C-PCM": 138.3}, {"member": "Si(OH)–Si at a corner of a ten-atom cage cut from silicon and capped with H, as on a (111) face", "note": "Associative. Its record lists a doubt.", "ωB97M-V": 86.8, "PBE0-D3(BJ)": 92.7, "r²SCAN-D4": 86.4, "LC-ωPBE-D3(BJ)": 109.0, "ωB97M-V in C-PCM": 98.1}, {"member": "SiF–Si at a corner of a ten-atom cage cut from silicon and capped with H, as on a (111) face", "note": "Associative. Its record lists a doubt.", "ωB97M-V": 100.1, "PBE0-D3(BJ)": 108.5, "r²SCAN-D4": 103.9, "LC-ωPBE-D3(BJ)": 124.0, "ωB97M-V in C-PCM": 117.3}], "agreement": {"margin": 4.0, "all methods": {"on_each_member's_sign": {"agree": 3, "disagree": 0}, "on_each_pair's_order": {"agree": 3, "disagree": 0}}, "PBE0-D3(BJ) against ωB97M-V": {"on_each_member's_sign": {"agree": 3, "disagree": 0}, "on_each_pair's_order": {"agree": 3, "disagree": 0}, "mean_difference": 7.67, "mean_absolute_difference_as_percent_of_the_mean_size": 7.4, "mean_absolute_difference_in_changes_between_members_as_percent_of_their_mean_size": 7.4}, "r²SCAN-D4 against ωB97M-V": {"on_each_member's_sign": {"agree": 3, "disagree": 0}, "on_each_pair's_order": {"agree": 3, "disagree": 0}, "mean_difference": 2.73, "mean_absolute_difference_as_percent_of_the_mean_size": 2.9, "mean_absolute_difference_in_changes_between_members_as_percent_of_their_mean_size": 13.8}, "LC-ωPBE-D3(BJ) against ωB97M-V": {"on_each_member's_sign": {"agree": 3, "disagree": 0}, "on_each_pair's_order": {"agree": 3, "disagree": 0}, "mean_difference": 22.0, "mean_absolute_difference_as_percent_of_the_mean_size": 21.2, "mean_absolute_difference_in_changes_between_members_as_percent_of_their_mean_size": 10.3}, "ωB97M-V in C-PCM against ωB97M-V": {"on_each_member's_sign": {"agree": 3, "disagree": 0}, "on_each_pair's_order": {"agree": 3, "disagree": 0}, "mean_difference": 14.1, "mean_absolute_difference_as_percent_of_the_mean_size": 13.6, "mean_absolute_difference_in_changes_between_members_as_percent_of_their_mean_size": 15.6}}}, {"quantity": "the path's highest free energy above the separate reactants at 25 °C, in kJ/mol", "methods_and_checks": ["Each cluster is a free molecule, whose name gives the bond that breaks after a dash, or as atoms 1 and 2 of its SMILES, and one step's rate isn't a film's etch rate. The functionals' values are def2-TZVPD single points by PySCF 2.15.1, in SMD water unless another continuum is named, on B3LYP-D4's structures, which a learned potential proposed, and with B3LYP-D4's vibrations. Any CCSD(T) is Psi4 1.11's DLPNO, with MP2's correction to the basis limit and ωB97M-V's solvation. The separate reactants are the cluster alone, and the etchant with its waters, each at 1 mol/L but for water, which is pure. Every method's barrier is along the path whose top is the lowest found by ωB97M-V, though it may start from a minimum beside that path, and every method's highest free energy is on that same path, which needn't be the lowest by the other methods. These calculations missed their check against measurements. ωB97M-V's barriers are 13 kJ/mol (17%) off on average for molecules in water, and order 49 of 53 clearly different pairs rightly, but its differences are about as far off as the measured ones are large. Against films' etch rates it's 27 kJ/mol (30%) off for Si, Ge and their compounds, and 44 (54%) too low for metals' oxides. It orders only 24 of 35 clear pairs of films rightly, and wrongly makes nitride faster than silica in dilute HF, and Ge slower than Si in H₂O₂."], "members": [{"member": "SiH–Si at a corner of a ten-atom cage cut from silicon and capped with H, as on a (111) face", "ωB97M-V": 124.5, "PBE0-D3(BJ)": 133.2, "r²SCAN-D4": 129.3, "LC-ωPBE-D3(BJ)": 144.5, "ωB97M-V in C-PCM": 138.3}, {"member": "Si(OH)–Si at a corner of a ten-atom cage cut from silicon and capped with H, as on a (111) face", "ωB97M-V": 86.8, "PBE0-D3(BJ)": 92.7, "r²SCAN-D4": 86.4, "LC-ωPBE-D3(BJ)": 109.0, "ωB97M-V in C-PCM": 98.1}, {"member": "SiF–Si at a corner of a ten-atom cage cut from silicon and capped with H, as on a (111) face", "ωB97M-V": 100.1, "PBE0-D3(BJ)": 108.5, "r²SCAN-D4": 103.9, "LC-ωPBE-D3(BJ)": 124.0, "ωB97M-V in C-PCM": 117.3}], "agreement": {"margin": 4.0, "all methods": {"on_each_member's_sign": {"agree": 3, "disagree": 0}, "on_each_pair's_order": {"agree": 3, "disagree": 0}}, "PBE0-D3(BJ) against ωB97M-V": {"on_each_member's_sign": {"agree": 3, "disagree": 0}, "on_each_pair's_order": {"agree": 3, "disagree": 0}, "mean_difference": 7.67, "mean_absolute_difference_as_percent_of_the_mean_size": 7.4, "mean_absolute_difference_in_changes_between_members_as_percent_of_their_mean_size": 7.4}, "r²SCAN-D4 against ωB97M-V": {"on_each_member's_sign": {"agree": 3, "disagree": 0}, "on_each_pair's_order": {"agree": 3, "disagree": 0}, "mean_difference": 2.73, "mean_absolute_difference_as_percent_of_the_mean_size": 2.9, "mean_absolute_difference_in_changes_between_members_as_percent_of_their_mean_size": 13.8}, "LC-ωPBE-D3(BJ) against ωB97M-V": {"on_each_member's_sign": {"agree": 3, "disagree": 0}, "on_each_pair's_order": {"agree": 3, "disagree": 0}, "mean_difference": 22.0, "mean_absolute_difference_as_percent_of_the_mean_size": 21.2, "mean_absolute_difference_in_changes_between_members_as_percent_of_their_mean_size": 10.3}, "ωB97M-V in C-PCM against ωB97M-V": {"on_each_member's_sign": {"agree": 3, "disagree": 0}, "on_each_pair's_order": {"agree": 3, "disagree": 0}, "mean_difference": 14.1, "mean_absolute_difference_as_percent_of_the_mean_size": 13.6, "mean_absolute_difference_in_changes_between_members_as_percent_of_their_mean_size": 15.6}}}, {"quantity": "the free energy of the whole reaction with the neutral reagent, between separate molecules with no explicit water at 25 °C, in kJ/mol", "methods_and_checks": ["Each cluster is a free molecule, whose name gives the bond that breaks after a dash, or as atoms 1 and 2 of its SMILES, and one step's rate isn't a film's etch rate. The functionals' values are def2-TZVPD single points by PySCF 2.15.1, in SMD water unless another continuum is named, on B3LYP-D4's structures, which a learned potential proposed, and with B3LYP-D4's vibrations. Any CCSD(T) is Psi4 1.11's DLPNO, with MP2's correction to the basis limit and ωB97M-V's solvation. The separate reactants are the cluster alone, and the etchant with its waters, each at 1 mol/L but for water, which is pure.", "Against eight measured equilibria, ωB97M-V's net reactions are 28 kJ/mol (109%) too favourable for the four in which HF replaces a borate's OH, and 6 (47%) off on average for the rest.", "Against the NBS tables (Wagman et al., J. Phys. Chem. Ref. Data 11, Suppl. 2, 1982), ωB97M-V in SMD hydrates a lone HF 14 kJ/mol (43%) too weakly, and a water 4 kJ/mol (16%) too strongly, which by itself makes the side with HF too high."], "members": [{"member": "SiH–Si at a corner of a ten-atom cage cut from silicon and capped with H, as on a (111) face", "ωB97M-V": -56.3, "PBE0-D3(BJ)": -34.9, "r²SCAN-D4": -51.8, "LC-ωPBE-D3(BJ)": -38.6, "CCSD(T)": -46.2, "ωB97M-V in C-PCM": -55.8}, {"member": "Si(OH)–Si at a corner of a ten-atom cage cut from silicon and capped with H, as on a (111) face", "ωB97M-V": -91.9, "PBE0-D3(BJ)": -67.5, "r²SCAN-D4": -83.9, "LC-ωPBE-D3(BJ)": -76.0, "CCSD(T)": -79.9, "ωB97M-V in C-PCM": -90.2}, {"member": "SiF–Si at a corner of a ten-atom cage cut from silicon and capped with H, as on a (111) face", "ωB97M-V": -88.4, "PBE0-D3(BJ)": -65.6, "r²SCAN-D4": -85.0, "LC-ωPBE-D3(BJ)": -69.6, "CCSD(T)": -80.1, "ωB97M-V in C-PCM": -88.0}], "agreement": {"margin": 4.0, "all methods": {"on_each_member's_sign": {"agree": 3, "disagree": 0}, "on_each_pair's_order": {"agree": 2, "disagree": 0, "too_close_to_tell": 1}}, "PBE0-D3(BJ) against ωB97M-V": {"on_each_member's_sign": {"agree": 3, "disagree": 0}, "on_each_pair's_order": {"agree": 2, "disagree": 0, "too_close_to_tell": 1}, "mean_difference": 22.9, "mean_absolute_difference_as_percent_of_the_mean_size": 29.0, "mean_absolute_difference_in_changes_between_members_as_percent_of_their_mean_size": 8.4}, "r²SCAN-D4 against ωB97M-V": {"on_each_member's_sign": {"agree": 3, "disagree": 0}, "on_each_pair's_order": {"agree": 2, "disagree": 0, "too_close_to_tell": 1}, "mean_difference": 5.3, "mean_absolute_difference_as_percent_of_the_mean_size": 6.7, "mean_absolute_difference_in_changes_between_members_as_percent_of_their_mean_size": 12.9}, "LC-ωPBE-D3(BJ) against ωB97M-V": {"on_each_member's_sign": {"agree": 3, "disagree": 0}, "on_each_pair's_order": {"agree": 2, "disagree": 0, "too_close_to_tell": 1}, "mean_difference": 17.5, "mean_absolute_difference_as_percent_of_the_mean_size": 22.1, "mean_absolute_difference_in_changes_between_members_as_percent_of_their_mean_size": 8.1}, "CCSD(T) against ωB97M-V": {"on_each_member's_sign": {"agree": 3, "disagree": 0}, "on_each_pair's_order": {"agree": 2, "disagree": 0, "too_close_to_tell": 1}, "mean_difference": 10.1, "mean_absolute_difference_as_percent_of_the_mean_size": 12.8, "mean_absolute_difference_in_changes_between_members_as_percent_of_their_mean_size": 10.4}, "ωB97M-V in C-PCM against ωB97M-V": {"on_each_member's_sign": {"agree": 3, "disagree": 0}, "on_each_pair's_order": {"agree": 2, "disagree": 0, "too_close_to_tell": 1}, "mean_difference": 0.867, "mean_absolute_difference_as_percent_of_the_mean_size": 1.1, "mean_absolute_difference_in_changes_between_members_as_percent_of_their_mean_size": 3.7}}}]}